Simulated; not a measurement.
{"formula": "RbCu2ICl2", "space_group": "P2_1/m", "property": "refractive index and optical absorption", "method": {"name": "r²SCAN+rVV10 by independent particles, moved to HSE06's gap, without excitons, local fields, phonons or spin–orbit coupling", "program": "dft", "known_error": "In our tests on 54 crystals with direct gaps over 1.2 eV, it missed the refractive index measured below the gap by 3% on average, while Abbe numbers were about a quarter too high, and absorption near the edge was often only half the measured."}, "notes": ["If p, d or f levels of I form a band edge, spin–orbit coupling mixes them, which can brighten a weak or forbidden transition, though not one that parity forbids, and can shrink the spread between polarisations.", "The onsets share the error of HSE06's gap. In our tests on 80 compounds of Cu or Ag, HSE06 missed the measured gap by 0.35 eV on average, and was usually too narrow.", "The remaining notes are on the crystal's structure and ground state.", "r²SCAN+rVV10 puts Cu's and Ag's filled d levels too high, so such a compound's gap is typically 1 to 2 eV too narrow, and can close."], "caution": "Some of these results are doubtful; see the notes after them.", "structure": {"cell": {"a": 7.373, "b": 5.271, "c": 8.494, "beta": 110.8}, "sites": [["Rb", "2e", 0.1718, 0.25, 0.3654], ["Cu", "4f", 0.3897, 0.5015, 0.8473], ["I", "2e", 0.721, 0.25, 0.9269], ["Cl", "2e", 0.1103, 0.25, 0.7241], ["Cl", "2e", 0.6213, 0.25, 0.3865]], "relaxed_in": "r²SCAN+rVV10", "starting_structure": "a calculated one, made by putting other elements into a structure from the Materials Project or the Crystallography Open Database and relaxing it with the learned potential PET-OMat"}, "values": {"refractive_index_at_long_wavelengths": 1.94, "electronic_permittivity": 3.77, "refractive_index_at_589_nm": 2.0, "refractive_index_at_589_nm_by_polarisation": {"at 36° from c": 1.97, "along b": 1.98, "at 15° from a": 2.05}, "birefringence_at_long_wavelengths": 0.064, "birefringence_at_589_nm": 0.08, "abbe_number": 23, "onset_of_direct_absorption_at_1_per_μm_eV": 3.87, "onset_above_band_gap_eV": 0.34, "onset_of_direct_absorption_at_10_per_μm_eV": 4.44, "direct_absorption_at_589_nm_per_μm": 0, "efficiency_of_an_ideal_solar_cell_0.5_μm_thick_by_direct_absorption_percent": 0.4}, "ground_state": {"method": "r²SCAN+rVV10", "program": "dft", "energy_above_hull_meV_per_atom": 0, "magnetic_order": "none"}, "notes_on_the_results": {"notes": ["Every transition is moved up by 1.08 eV, which makes the least direct gap 3.53 eV, as in HSE06. That is also its band gap.", "The transition across r²SCAN+rVV10's least direct gap, at Γ, is weak: its Kane energy 2|p|²/m is 0.25 eV, as a mean over polarisations. The first transition at that point whose mean Kane energy is 1 eV or more lies 0.55 eV higher.", "Direct absorption that is under 1 per μm, but can still matter in a thick piece, begins at the least direct gap of 3.53 eV.", "Some polarisation reaches 1 per μm at 3.74 eV, and at 4.18 eV all of them do, a spread of 0.44 eV. The first polarisation lies along b and the last at 37° from c, 90° apart.", "Up to 11 eV, the mean ε₂, smoothed by 0.1 eV, has peaks of 2.8 at 4.7 eV, 2.7 at 5.9 eV, 4.9 at 8.4 eV and 5.2 at 9.7 eV.", "Spin–orbit coupling, which is left out, narrows the least direct gap by 0.08 eV, and may move the onsets by as much."]}, "run_times": {"this_property": ["HSE06 single point with band energies (12 atoms, 45 k-points, bands at 7 k-points): 46 s on 16 vCPUs (Intel Xeon).", "r²SCAN+rVV10 single point with independent-particle optics (12 atoms, 54 k-points, 135 bands, k·p interpolation between the k-points): 1.7 min on 4 vCPUs (Intel Xeon).", "r²SCAN+rVV10 single point with independent-particle optics (12 atoms, 54 k-points, 1 k-point for the optics, 22 empty bands): 85 s on 4 vCPUs (Intel Xeon).", "Together these used 25 vCPU-minutes."]}}